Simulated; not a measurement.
{"formula": "Zr5Si3", "space_group": "P6_3/mcm", "property": "sound speeds, the Debye temperature, and rough estimates of the thermal conductivity", "method": {"name": "Christoffel's equation for sound, starting from the crystal as relaxed in PBE", "program": "dft", "run_in": "PBE", "by_quantity": ["Debye temperature, longitudinal speed of sound, transverse speed of sound: PBE, from the elastic constants"], "in_general": "The elastic constants, from strained cells in the ground state's own method, give the speeds and the Debye temperature. Cahill's model gives the conductivity of a glass, and Slack's formula a rough one for the crystal, with no scattering calculated and the anharmonicity guessed from Poisson's ratio. In our test on 51 measured crystals, with r²SCAN's elastic constants, Slack's was typically off by a factor of 2.6, either way. The ground state's own program gives the stresses. Our own scripts fit the elastic constants to them, and apply the published formulas."}, "structure": {"cell": {"a": 8, "c": 5.577}, "sites": [["Zr", "4d", "1/3", "2/3", 0], ["Zr", "6g", 0.2537, 0, 0.25], ["Si", "6g", 0.6107, 0, 0.25]], "relaxed_in": "PBE", "starting_structure": "a measured one from the Crystallography Open Database"}, "values": {"longitudinal_sound_speed_of_a_polycrystal_in_km/s": 6.42, "shear_sound_speed_of_a_polycrystal_in_km/s": 3.78, "Debye_mean_of_the_sound_speeds_in_km/s": 4.19, "highest_sound_speed_in_any_direction_in_km/s": 6.66, "lowest_sound_speed_in_any_direction_in_km/s": 3.63, "acoustic_impedance_of_a_polycrystal_in_MRayl": 37.3, "Debye_temperature_from_the_elastic_constants_in_K": 465, "least_lattice_thermal_conductivity_at_300_K_by_Cahill's_model_in_W/(m_K)": 0.94, "lattice_thermal_conductivity_at_300_K_by_Slack's_formula_in_W/(m_K)": null}, "notes_on_the_results": {"notes": ["Sound, from the elastic constants by the DFT code's PBE: in a polycrystal 6.42 km/s lengthwise and 3.78 in shear, from a bulk modulus of 129 GPa, a shear modulus of 83.1 GPa and a density of 5.81 g/cm³. Its acoustic impedance is 37.3 MRayl.", "The three waves' speeds in km/s are 6.66, 3.78 and 3.63 along a; 6.38, 3.63 and 3.63 along c. Over all directions they range from 3.63 to 6.66.", "Debye temperature: 465 K, from a mean speed of 4.19 km/s, which is over the single crystal's directions and weights the slowest waves most.", "Cahill's model gives 0.94 W/(m K) at 300 K for the conductivity that its lattice would have as a glass, which is roughly the least that it could have.", "In PBE it is a metal, whose electrons carry and scatter heat, so Slack's estimate is left out."]}, "run_times": {"this_calculation": ["PBE relaxation in a fixed cell for the elastic constants, 4 runs (16 atoms, 972 k-points): from 12 s (3 steps) to 79 s (5 steps) on 16 vCPUs (AMD EPYC), summing to 2.8 min."]}}